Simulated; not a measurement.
{"formula": "TiW3", "space_group": "Immm", "property": "relaxed structure and formation energy", "method": {"name": "r²SCAN", "program": "our DFT code", "known_error": "On alloys and other crystals with few anions or none in our tests, it missed measured formation enthalpies by 0.05 eV per atom and volumes by 1.5% on average. Its competing phases and elements may have used one too. Put on one zero, their energies agreed within 0.13 meV per atom in nine of ten, but about one magnetic run in fifty ended in another state."}, "notes": ["A learned potential took the relaxation's first steps, and DFT finished it. No distortion of lower symmetry was looked for, except any that an order of spins or orbitals brings, so the crystal may be unstable against one.", "The values with spin–orbit coupling rest on a further run, with no atom moved. All the others leave it out. In our tests on six compounds, our DFT code and VASP differed by 0.01 eV per atom on average in the coupling's effect on the formation energy.", "The hull is built from a list of measured and predicted phases of these elements, in the same method. Most of those were relaxed by a learned potential and then loosely by DFT, which in a few left the potential's cell as it was.", "In our tests the cohesive energies of 22 transition metals missed by 0.4 eV per atom on average, and a compound carries its elements' errors in proportion.", "The states at the Fermi level are averaged over about 0.1 eV.", "A label such as W1 counts that element's sites, in the structure's order.", "The formation energy is relative to ω-Ti (lower in r²SCAN than its usual form) and bcc W.", "Our list of phases has no other structure of this formula, so none was compared."], "values": {"formation_energy_eV_per_atom": -0.057, "energy_above_hull_meV_per_atom": 23, "cohesive_energy_eV_per_atom": 7.2, "band_gap_eV": 0.0, "states_at_fermi_level_per_eV_per_atom": 0.74, "unenhanced_sommerfeld_coefficient_mJ_per_K2_per_mol_of_atoms": 1.73, "density_g_per_cm3": 15.71, "volume_Å3_per_atom": 15.84, "magnetic_order": "none", "formation_energy_with_spin_orbit_eV_per_atom": -0.044, "band_gap_with_spin_orbit_eV": 0.0, "states_at_fermi_level_with_spin_orbit_per_eV_per_atom": 0.74, "dimensions_of_bonding": 3, "is_polar": false, "nearest_neighbours_Å": {"W–W": 2.71, "Ti–W": 2.73}, "neighbours": {"Ti": "12 W (4 at 2.73, 4 at 2.80 and 4 at 3.13 Å) and 2 Ti at 3.16 Å", "W1": "10 W (4 at 2.71, 2 at 3.16 and 4 at 3.21 Å) and 4 Ti at 2.73 Å", "W2": "10 W (6 at 2.71 to 2.73 and 4 at 3.16 to 3.21 Å) and 4 Ti (2 at 2.80 and 2 at 3.13 Å)"}, "lowest_mixture_of_other_formulas": [{"formula": "TiW4", "space_group": "R-3m", "share_of_atoms": 0.938, "formation_energy_eV_per_atom": -0.085, "structure_is_from": "our own calculations"}, {"formula": "Ti", "share_of_atoms": 0.062}], "energy_above_that_mixture_meV_per_atom": 23}, "structure": {"cell": {"a": 3.159, "b": 4.448, "c": 9.016}, "sites": [["Ti", "2a", 0, 0, 0], ["W", "2c", 0.5, 0.5, 0], ["W", "4j", 0.5, 0, 0.2562]], "relaxed_in": "r²SCAN", "before_relaxation": {"source": "a calculated one, made by putting other elements into a structure from the Materials Project or the Crystallography Open Database and relaxing it with the learned potential PET-OMat", "space_group": "Immm", "cell": {"a": 3.175, "b": 4.482, "c": 9.054}, "sites": [["Ti", "2a", 0, 0, 0], ["W", "2c", 0.5, 0.5, 0], ["W", "4j", 0.5, 0, 0.2562]]}}, "notes_on_the_results": {"notes": ["The relaxed crystal is itself among the listed phases, one built by analogy with a form of TiMo₃.", "No lower state came from starting with parallel or opposed spins."]}, "run_times": {"relaxation_and_ground_state": ["Our DFT code, r²SCAN single point, 11 runs: from 5 s (4 atoms, 135 k-points, spin-polarised) to 21 s (8 atoms, 256 k-points, spin-polarised, light settings) on 4 vCPUs (AMD EPYC), summing to 1.9 min.", "Our DFT code, r²SCAN relaxation (4 atoms, 648 k-points, 6 steps): 10 s on 4 vCPUs (AMD EPYC).", "Our DFT code, r²SCAN relaxation (4 atoms, 3,456 k-points, 7 steps): 12 s on 16 vCPUs (AMD EPYC).", "Our DFT code, r²SCAN single point with band energies (4 atoms, 800 k-points, bands at 520 k-points): 13 s on 4 vCPUs (AMD EPYC).", "Our DFT code, r²SCAN single point with density of states (4 atoms, 3,087 k-points): 7 s on 16 vCPUs (AMD EPYC).", "Our DFT code, r²SCAN+SOC single point with density of states (4 atoms, 3,087 k-points): 22 s on 16 vCPUs (AMD EPYC).", "Together these used 20 vCPU-minutes."]}}